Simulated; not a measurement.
{"formula": "MgNiO3", "space_group": "Pnma", "property": "surface energy and band edges", "of": {"face": "(1 0 0)", "terminations": ["2 O, with 2 O at 0.53 Å beneath it as cut", "Mg, with O at 0.09 Å beneath it as cut"]}, "method": {"name": "r²SCAN+U (U = 2.4 eV on Ni) on a slab", "program": "dft"}, "notes": ["The cut breaks 23.3 Mg–O (2.04 to 2.56 Å) and 11.6 Ni–O (1.86 to 1.87 Å) bonds per nm², for the two new faces together.", "The slab's two sides differ, so its energy and stress are their means, and any pair of numbers is in the order of the terminations.", "With a U, the d or f electrons at a face may have several states, and no other was sought.", "The slab is bare and stoichiometric. A learned potential (PET-OMat) chose its cut.", "The remaining notes are on the crystal's structure and ground state.", "In a compound of low-spin Fe, Co or Ni without moments, the gap in r²SCAN+U can be too wide as well as too narrow."], "caution": "Some of these results are doubtful; see the notes after them.", "values": {"mean_surface_energy_J_per_m2": null, "ionisation_energy_eV": null, "electron_affinity_eV": null}, "structure": {"cell": {"a": 5.105, "b": 7.073, "c": 4.861}, "sites": [["Mg", "4c", 0.0731, 0.25, 0.4749], ["Ni", "4a", 0, 0, 0], ["O", "4c", 0.4451, 0.25, 0.6305], ["O", "8d", 0.1981, 0.5681, 0.6912]], "relaxed_in": "r²SCAN+U (U = 2.4 eV on Ni)", "starting_structure": "a guess, made by putting other elements into a known structure and scaling its cell", "slab": {"atoms": 80, "thickness_A": 20.4, "surface_cell": {"a": 4.86, "b": 7.07, "gamma": 90.0}}}, "ground_state": {"method": "r²SCAN+U", "program": "dft", "energy_above_hull_meV_per_atom": 172, "magnetic_order": "none"}, "notes_on_the_results": {"notes": ["As cut, the slab has an electric field inside, from a polar cut or from charge that passes between its sides, and it wasn't relaxed. Another termination of this face needn't have one. Such a field tilts a slab's levels, and makes its energy depend on its thickness. So its figures are unreliable, and none is given as a value.", "The remaining notes are on the crystal's structure and ground state.", "Another structure of this formula, one built by analogy with a form of MgMnO₃, in space group R-3, lies 94 meV per atom below the crystal."], "on_the_method": {"known_error": "None applies, since it gives no value."}}, "run_times": {"this_property": ["The learned potential PET-OMat, first guess at the structure, which DFT may not use (20 atoms): 9 s on 4 vCPUs (Intel Xeon).", "The learned potential PET-OMat, screening and relaxations of candidate slabs, 4 runs: from 1.8 min (at most 128 atoms, 1 face) to 14 min (at most 128 atoms, 13 faces) on 16 vCPUs (AMD EPYC), summing to 26 min.", "r²SCAN+U single point, 18 runs: from 13 s (40 atoms, 20 k-points, cell with vacuum) to 4.8 min (100 atoms, 88 k-points, cell with vacuum) on 16 vCPUs (AMD EPYC), summing to 25 min.", "r²SCAN+U single point, 3 runs (20 atoms): from 15 s to 16 s (both of those: 168 k-points) on 4 vCPUs (AMD EPYC), summing to 47 s.", "r²SCAN+U relaxation in a fixed cell, 8 runs (cell with vacuum): from 33 s (40 atoms, 25 k-points, 6 steps) to 9.6 min (100 atoms, 48 k-points, 9 steps) on 16 vCPUs (AMD EPYC), summing to 21 min.", "HSE06 single point with band energies (20 atoms, 96 k-points, bands at 6 k-points): 35 s on 16 vCPUs (AMD EPYC).", "r²SCAN+U single point with band energies (20 atoms, 96 k-points, bands at 1 k-point): 11 s on 4 vCPUs (AMD EPYC).", "r²SCAN+U single point with band energies, 2 runs (cell with vacuum): 98 s (80 atoms, 24 k-points, bands at 22 k-points) and 2.2 min (60 atoms, 132 k-points, bands at 28 k-points) on 16 vCPUs (AMD EPYC).", "HSE06 single point, 3 runs (cell with vacuum): from 1.8 min (40 atoms, 20 k-points) to 2.9 min (60 atoms, 12 k-points) on 16 vCPUs (AMD EPYC), summing to 7.0 min.", "Together these used 23 vCPU-hours.", "These runs were for 4 cuts of its faces together."]}}